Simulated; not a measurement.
{"series": "abstraction by a radical, as the face changes (reaction: H(g) + Cl* → HCl(g); crystal: 4H-SiC; cover of the other sites: H; other atom's group: H)", "what_changes": "the face", "about": "These values are gathered from the members' own records, and the series may have further members that aren't given here. A pair of members is compared in the methods that have both. The methods disagree on it if two put it in opposite orders, each by more than any stated margin, and it's otherwise too close to tell if one is within that margin. Signs are counted likewise. A percentage is null where the mean size is within the margin. Agreement between methods doesn't show that they're right.", "quantities": [{"quantity": "the barrier from the lowest earlier minimum on the surface to the saddle, in eV", "methods_and_checks": ["Plane-wave PAW DFT on slabs in the DFT code, with no zero-point terms. A learned potential proposed the structures, r²SCAN+rVV10 converged them, and any other method is a single point on those. This sort of step missed our check against measurements. Against 3 measured activation energies for an H atom to take hydrogen from silicon or diamond, with zero-point terms added and the lowest of our mechanisms for each, r²SCAN+rVV10 was off by 0.15 eV on average (131% of their mean size), and too low in each. Most of that error is diamond's, as silicon has almost no barrier. RPBE has no dispersion term, so can put a state that dispersion binds, as it does a large adsorbed molecule, far too high. The methods' agreement is therefore also counted without it. A value “on a cluster” is a hybrid's on the slab, corrected to the named method on a cluster that is cut from it, and so isn't independent of that hybrid's."], "members": [{"member": "(000-1) with bilayer steps, at a surface Si atom at a step's edge", "r²SCAN+rVV10": 0.46, "CCSD(T) on a cluster": 0.75, "HSE06-D3(BJ)": 0.57, "rev-vdW-DF2": 0.29, "RPBE": 0.22, "ωB97M-V": 0.74}, {"member": "(000-1), at a surface C atom", "r²SCAN+rVV10": 0.02, "CCSD(T) on a cluster": 0.18, "HSE06-D3(BJ)": 0.12, "rev-vdW-DF2": 0.01, "RPBE": 0.08}, {"member": "(0001) with bilayer steps, at a surface C atom at a step's edge", "r²SCAN+rVV10": 0.04, "CCSD(T) on a cluster": 0.12, "HSE06-D3(BJ)": 0.1, "rev-vdW-DF2": 0.02, "RPBE": 0.03}, {"member": "(0001), at a surface Si atom", "r²SCAN+rVV10": 0.48, "CCSD(T) on a cluster": 0.84, "HSE06-D3(BJ)": 0.61, "rev-vdW-DF2": 0.32, "RPBE": 0.38, "ωB97M-V": 0.82}, {"member": "(11-20), at a surface Si atom", "r²SCAN+rVV10": 0.47, "CCSD(T) on a cluster": 0.75, "HSE06-D3(BJ)": 0.58, "rev-vdW-DF2": 0.31, "RPBE": 0.25, "ωB97M-V": 0.75}]}, {"quantity": "the largest rise on the whole way from the reactants to the products, any desorption included, in eV", "methods_and_checks": ["Plane-wave PAW DFT on slabs in the DFT code, with no zero-point terms. A learned potential proposed the structures, r²SCAN+rVV10 converged them, and any other method is a single point on those. This sort of step missed our check against measurements. Against 3 measured activation energies for an H atom to take hydrogen from silicon or diamond, with zero-point terms added and the lowest of our mechanisms for each, r²SCAN+rVV10 was off by 0.15 eV on average (131% of their mean size), and too low in each. Most of that error is diamond's, as silicon has almost no barrier. RPBE has no dispersion term, so can put a state that dispersion binds, as it does a large adsorbed molecule, far too high. The methods' agreement is therefore also counted without it. A value “on a cluster” is a hybrid's on the slab, corrected to the named method on a cluster that is cut from it, and so isn't independent of that hybrid's."], "members": [{"member": "(000-1) with bilayer steps, at a surface Si atom at a step's edge", "r²SCAN+rVV10": 0.46, "CCSD(T) on a cluster": 0.75, "HSE06-D3(BJ)": 0.57, "rev-vdW-DF2": 0.29, "RPBE": 0.3, "ωB97M-V": 0.76}, {"member": "(000-1), at a surface C atom", "r²SCAN+rVV10": 0.18, "HSE06-D3(BJ)": 0.21, "RPBE": 0.12, "ωB97M-V": 0.24}, {"member": "(0001) with bilayer steps, at a surface C atom at a step's edge", "r²SCAN+rVV10": 0.16, "CCSD(T) on a cluster": 0.18, "HSE06-D3(BJ)": 0.2, "rev-vdW-DF2": 0.16, "RPBE": 0.13, "ωB97M-V": 0.2}, {"member": "(0001), at a surface Si atom", "r²SCAN+rVV10": 0.48, "CCSD(T) on a cluster": 0.84, "HSE06-D3(BJ)": 0.61, "rev-vdW-DF2": 0.32, "RPBE": 0.38, "ωB97M-V": 0.82}, {"member": "(11-20), at a surface Si atom", "r²SCAN+rVV10": 0.47, "CCSD(T) on a cluster": 0.78, "HSE06-D3(BJ)": 0.58, "rev-vdW-DF2": 0.31, "RPBE": 0.33, "ωB97M-V": 0.8}]}, {"quantity": "the saddle's energy from the gas, in eV", "methods_and_checks": ["Plane-wave PAW DFT on slabs in the DFT code, with no zero-point terms. A learned potential proposed the structures, r²SCAN+rVV10 converged them, and any other method is a single point on those. This sort of step missed our check against measurements. Against 3 measured activation energies for an H atom to take hydrogen from silicon or diamond, with zero-point terms added and the lowest of our mechanisms for each, r²SCAN+rVV10 was off by 0.15 eV on average (131% of their mean size), and too low in each. Most of that error is diamond's, as silicon has almost no barrier. RPBE has no dispersion term, so can put a state that dispersion binds, as it does a large adsorbed molecule, far too high. The methods' agreement is therefore also counted without it. A value “on a cluster” is a hybrid's on the slab, corrected to the named method on a cluster that is cut from it, and so isn't independent of that hybrid's."], "members": [{"member": "(000-1) with bilayer steps, at a surface Si atom at a step's edge", "r²SCAN+rVV10": 0.36, "CCSD(T) on a cluster": 0.74, "HSE06-D3(BJ)": 0.52, "RPBE": 0.3, "ωB97M-V": 0.76}, {"member": "(000-1), at a surface C atom", "r²SCAN+rVV10": -0.02, "CCSD(T) on a cluster": 0.18, "HSE06-D3(BJ)": 0.11, "rev-vdW-DF2": -0.04, "RPBE": 0.12, "ωB97M-V": 0.24}, {"member": "(0001) with bilayer steps, at a surface C atom at a step's edge", "r²SCAN+rVV10": -0.05, "CCSD(T) on a cluster": 0.15, "HSE06-D3(BJ)": 0.08, "rev-vdW-DF2": -0.07, "RPBE": 0.13, "ωB97M-V": 0.2}, {"member": "(0001), at a surface Si atom", "r²SCAN+rVV10": 0.46, "CCSD(T) on a cluster": 0.83, "HSE06-D3(BJ)": 0.6, "rev-vdW-DF2": 0.28, "RPBE": 0.41, "ωB97M-V": 0.85}, {"member": "(11-20), at a surface Si atom", "r²SCAN+rVV10": 0.4, "CCSD(T) on a cluster": 0.78, "HSE06-D3(BJ)": 0.56, "rev-vdW-DF2": 0.23, "RPBE": 0.33, "ωB97M-V": 0.8}]}, {"quantity": "the adsorption energy, in eV", "methods_and_checks": ["Plane-wave PAW DFT on slabs in the DFT code, with no zero-point terms. A learned potential proposed the structures, r²SCAN+rVV10 converged them, and any other method is a single point on those. This sort of step missed our check against measurements. Against 3 measured activation energies for an H atom to take hydrogen from silicon or diamond, with zero-point terms added and the lowest of our mechanisms for each, r²SCAN+rVV10 was off by 0.15 eV on average (131% of their mean size), and too low in each. Most of that error is diamond's, as silicon has almost no barrier. RPBE has no dispersion term, so can put a state that dispersion binds, as it does a large adsorbed molecule, far too high. The methods' agreement is therefore also counted without it. A value “on a cluster” is a hybrid's on the slab, corrected to the named method on a cluster that is cut from it, and so isn't independent of that hybrid's."], "members": [{"member": "(000-1) with bilayer steps, at a surface Si atom at a step's edge", "r²SCAN+rVV10": -0.1, "CCSD(T) on a cluster": 0.0, "HSE06-D3(BJ)": -0.05, "rev-vdW-DF2": -0.1, "RPBE": 0.09, "ωB97M-V": 0.02}, {"member": "(000-1), at a surface C atom", "r²SCAN+rVV10": -0.04, "CCSD(T) on a cluster": 0.0, "HSE06-D3(BJ)": 0.0, "rev-vdW-DF2": -0.05, "RPBE": 0.04, "ωB97M-V": 0.05}, {"member": "(0001) with bilayer steps, at a surface C atom at a step's edge", "r²SCAN+rVV10": -0.09, "CCSD(T) on a cluster": 0.02, "HSE06-D3(BJ)": -0.02, "rev-vdW-DF2": -0.09, "RPBE": 0.1, "ωB97M-V": 0.06}, {"member": "(0001), at a surface Si atom", "r²SCAN+rVV10": -0.02, "CCSD(T) on a cluster": -0.01, "HSE06-D3(BJ)": -0.01, "rev-vdW-DF2": -0.03, "RPBE": 0.03, "ωB97M-V": 0.03}, {"member": "(11-20), at a surface Si atom", "r²SCAN+rVV10": -0.08, "CCSD(T) on a cluster": 0.03, "HSE06-D3(BJ)": -0.02, "rev-vdW-DF2": -0.08, "RPBE": 0.08, "ωB97M-V": 0.04}], "agreement": {"margin": 0.03, "all methods but CCSD(T) on a cluster and RPBE": {"on_each_member's_sign": {"agree": 0, "disagree": 3, "too_close_to_tell": 2}, "on_each_pair's_order": {"agree": 0, "disagree": 0, "too_close_to_tell": 10}}, "all methods": {"on_each_member's_sign": {"agree": 0, "disagree": 4, "too_close_to_tell": 1}, "on_each_pair's_order": {"agree": 0, "disagree": 6, "too_close_to_tell": 4}}, "HSE06-D3(BJ) against r²SCAN+rVV10": {"on_each_member's_sign": {"agree": 1, "disagree": 0, "too_close_to_tell": 4}, "on_each_pair's_order": {"agree": 2, "disagree": 0, "too_close_to_tell": 8}, "mean_difference": 0.046, "mean_absolute_difference_as_percent_of_the_mean_size": 69.7, "mean_absolute_difference_in_changes_between_members_as_percent_of_their_mean_size": 66.7}, "rev-vdW-DF2 against r²SCAN+rVV10": {"on_each_member's_sign": {"agree": 4, "disagree": 0, "too_close_to_tell": 1}, "on_each_pair's_order": {"agree": 5, "disagree": 0, "too_close_to_tell": 5}, "mean_difference": -0.004, "mean_absolute_difference_as_percent_of_the_mean_size": 6.1, "mean_absolute_difference_in_changes_between_members_as_percent_of_their_mean_size": 14.3}, "ωB97M-V against r²SCAN+rVV10": {"on_each_member's_sign": {"agree": 0, "disagree": 3, "too_close_to_tell": 2}, "on_each_pair's_order": {"agree": 0, "disagree": 0, "too_close_to_tell": 10}, "mean_difference": 0.106, "mean_absolute_difference_as_percent_of_the_mean_size": 160.6, "mean_absolute_difference_in_changes_between_members_as_percent_of_their_mean_size": 109.5}, "CCSD(T) on a cluster against r²SCAN+rVV10": {"on_each_member's_sign": {"agree": 0, "disagree": 0, "too_close_to_tell": 5}, "on_each_pair's_order": {"agree": 0, "disagree": 1, "too_close_to_tell": 9}, "mean_difference": 0.074, "mean_absolute_difference_as_percent_of_the_mean_size": 112.1, "mean_absolute_difference_in_changes_between_members_as_percent_of_their_mean_size": 128.6}, "RPBE against r²SCAN+rVV10": {"on_each_member's_sign": {"agree": 0, "disagree": 4, "too_close_to_tell": 1}, "on_each_pair's_order": {"agree": 0, "disagree": 6, "too_close_to_tell": 4}, "mean_difference": 0.134, "mean_absolute_difference_as_percent_of_the_mean_size": 203.0, "mean_absolute_difference_in_changes_between_members_as_percent_of_their_mean_size": 185.7}}}, {"quantity": "the reaction energy, in eV", "methods_and_checks": ["Plane-wave PAW DFT on slabs in the DFT code, with no zero-point terms. A learned potential proposed the structures, r²SCAN+rVV10 converged them, and any other method is a single point on those. This sort of step missed our check against measurements. Against 3 measured activation energies for an H atom to take hydrogen from silicon or diamond, with zero-point terms added and the lowest of our mechanisms for each, r²SCAN+rVV10 was off by 0.15 eV on average (131% of their mean size), and too low in each. Most of that error is diamond's, as silicon has almost no barrier. RPBE has no dispersion term, so can put a state that dispersion binds, as it does a large adsorbed molecule, far too high. The methods' agreement is therefore also counted without it. A value “on a cluster” is a hybrid's on the slab, corrected to the named method on a cluster that is cut from it, and so isn't independent of that hybrid's."], "members": [{"member": "(000-1) with bilayer steps, at a surface Si atom at a step's edge", "r²SCAN+rVV10": 0.24, "CCSD(T) on a cluster": 0.35, "HSE06-D3(BJ)": 0.39, "rev-vdW-DF2": 0.08, "RPBE": -0.23, "ωB97M-V": 0.46}, {"member": "(000-1), at a surface C atom", "r²SCAN+rVV10": -0.94, "CCSD(T) on a cluster": -0.76, "HSE06-D3(BJ)": -0.77, "rev-vdW-DF2": -0.91, "RPBE": -1.27, "ωB97M-V": -0.74}, {"member": "(0001) with bilayer steps, at a surface C atom at a step's edge", "r²SCAN+rVV10": -1.45, "CCSD(T) on a cluster": -1.27, "HSE06-D3(BJ)": -1.24, "rev-vdW-DF2": -1.39, "RPBE": -1.82, "ωB97M-V": -1.24}, {"member": "(0001), at a surface Si atom", "r²SCAN+rVV10": 0.26, "CCSD(T) on a cluster": 0.37, "HSE06-D3(BJ)": 0.41, "rev-vdW-DF2": 0.1, "RPBE": -0.22, "ωB97M-V": 0.48}, {"member": "(11-20), at a surface Si atom", "r²SCAN+rVV10": 0.24, "CCSD(T) on a cluster": 0.34, "HSE06-D3(BJ)": 0.4, "rev-vdW-DF2": 0.08, "RPBE": -0.24, "ωB97M-V": 0.45}], "agreement": {"margin": 0.03, "all methods but CCSD(T) on a cluster and RPBE": {"on_each_member's_sign": {"agree": 5, "disagree": 0}, "on_each_pair's_order": {"agree": 7, "disagree": 0, "too_close_to_tell": 3}}, "all methods": {"on_each_member's_sign": {"agree": 2, "disagree": 3}, "on_each_pair's_order": {"agree": 7, "disagree": 0, "too_close_to_tell": 3}}, "HSE06-D3(BJ) against r²SCAN+rVV10": {"on_each_member's_sign": {"agree": 5, "disagree": 0}, "on_each_pair's_order": {"agree": 7, "disagree": 0, "too_close_to_tell": 3}, "mean_difference": 0.168, "mean_absolute_difference_as_percent_of_the_mean_size": 26.8, "mean_absolute_difference_in_changes_between_members_as_percent_of_their_mean_size": 3.0}, "rev-vdW-DF2 against r²SCAN+rVV10": {"on_each_member's_sign": {"agree": 5, "disagree": 0}, "on_each_pair's_order": {"agree": 7, "disagree": 0, "too_close_to_tell": 3}, "mean_difference": -0.078, "mean_absolute_difference_as_percent_of_the_mean_size": 18.2, "mean_absolute_difference_in_changes_between_members_as_percent_of_their_mean_size": 13.7}, "ωB97M-V against r²SCAN+rVV10": {"on_each_member's_sign": {"agree": 5, "disagree": 0}, "on_each_pair's_order": {"agree": 7, "disagree": 0, "too_close_to_tell": 3}, "mean_difference": 0.212, "mean_absolute_difference_as_percent_of_the_mean_size": 33.9, "mean_absolute_difference_in_changes_between_members_as_percent_of_their_mean_size": 1.1}, "CCSD(T) on a cluster against r²SCAN+rVV10": {"on_each_member's_sign": {"agree": 5, "disagree": 0}, "on_each_pair's_order": {"agree": 7, "disagree": 0, "too_close_to_tell": 3}, "mean_difference": 0.136, "mean_absolute_difference_as_percent_of_the_mean_size": 21.7, "mean_absolute_difference_in_changes_between_members_as_percent_of_their_mean_size": 5.0}, "RPBE against r²SCAN+rVV10": {"on_each_member's_sign": {"agree": 2, "disagree": 3}, "on_each_pair's_order": {"agree": 7, "disagree": 0, "too_close_to_tell": 3}, "mean_difference": -0.426, "mean_absolute_difference_as_percent_of_the_mean_size": 68.1, "mean_absolute_difference_in_changes_between_members_as_percent_of_their_mean_size": 8.9}}}]}